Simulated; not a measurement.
{"formula": "Ba8InGe2", "space_group": "C2/m", "property": "magnetic ground state among collinear orders", "method": {"name": "r²SCAN", "program": "our DFT code", "known_error": "On metals with no moment on V to Ni or in an f shell in our tests, it told rightly whether a magnet has a net moment or is an antiferromagnet in 4 of 7, gave moments to 7 of 18 that have no magnetic order, and made weak magnets' moments several times too large. Its competing phases and elements may have used any of our builds. Put on one zero, their energies agreed within 0.13 meV per atom in nine of ten, but about one magnetic run in fifty ended in another state."}, "notes": ["The moments are spins alone, and a site's is that within a sphere whose radius is about 0.4 of its atom's shortest bond.", "A label such as Ba1 counts that element's sites, in the structure's order."], "caution": "Some of these results are doubtful; see the notes after them.", "values": {"magnetic_order": "antiferromagnetic", "kind_of_order_is_decided_in_this_method": true, "net_moment_μB_per_formula_unit": 0.0, "site_moments_μB": {"Ba1": [0.2, -0.2], "Ba3": [0.04, -0.04], "Ba4": [0.09, -0.09], "In": [0.23, -0.23]}, "list_of_orders": [{"order": "the ground state's order (spins opposed in all of the Ba1–In pairs at 3.69 Å, none of the Ba1–Ba1 pairs at 5.80 Å, none at 7.19 Å and all at 7.21 Å)", "energy_meV_per_magnetic_atom": -5.5}, {"order": "spins opposed in all of the Ba1–In pairs at 3.69 Å, none of the Ba1–Ba1 pairs at 5.80 Å, none at 7.19 Å and none at 7.21 Å", "energy_meV_per_magnetic_atom": 0}, {"order": "parallel spins (0.1 μB on Ba)", "energy_meV_per_magnetic_atom": 14.0}]}, "structure": {"cell": {"a": 21.323, "b": 5.81, "c": 8.092, "beta": 102.93}, "sites": [["Ba", "4i", 0.0927, 0, 0.4425], ["Ba", "4i", 0.1695, 0, 0.9553], ["Ba", "4i", 0.2935, 0, 0.6736], ["Ba", "4i", 0.4572, 0, 0.2034], ["In", "2a", 0, 0, 0], ["Ge", "4i", 0.3022, 0, 0.2755]], "relaxed_in": "r²SCAN", "starting_structure": "a calculated one from the Alexandria database"}, "ground_state": {"method": "r²SCAN", "program": "our DFT code", "energy_above_hull_meV_per_atom": 58}, "repeats": [{"of": "relaxation and ground state", "report": ["VASP relaxed Ba₈InGe₂ again in r²SCAN, from our DFT code's structure but with its own starting spins, with VASP's own PAW files and energies of the elements. Our DFT code's values are in brackets.", "It has space group C2/m, with a = 21.311 Å (21.323 Å), b = 5.814 Å (5.810 Å), c = 8.100 Å (8.092 Å), β = 102.94° (102.93°), and no atom shifted by more than 0.008 Å within the cell.", "Formation energy: −0.419 eV per atom (−0.418).", "Volume: 44.47 Å³ per atom (44.42).", "Gap: 0.00 eV (0.00).", "Net moment: 0.00 μB per formula unit (0.00).", "Largest site moment: 0.23 μB (0.23).", "Magnetism: antiferromagnetic, with no net moment. Spins are opposed in all of the Ba1–In pairs at 3.68 Å and in none of the Ba1–Ba1 pairs at 4.27 Å. The spins form alternating (101) layers, 3.4 Å apart. The moments within atomic spheres, whose radii are about 0.4 of each atom's shortest bond and so grow with it, are Ba1 ±0.20, Ba3 ±0.04, Ba4 ±0.09, In ±0.23 μB. DFT often gives a metal weak moments that the real one lacks, so these may not be real.", "This is the lowest state found from 14 collinear starts. On the structure relaxed from parallel spins, rougher runs with fewer k-points give the states these energies in meV per magnetic atom, by the share of pairs that are opposed: this order (all of Ba1–In at 3.69 Å, none of Ba1–Ba1 at 5.80 Å and half at 7.20 Å), −8.1; all of Ba1–In at 3.69 Å, none of Ba1–Ba1 at 5.80 Å and none at 7.20 Å, 0; parallel (0.1 μB on Ba and 0.1 μB on In), +13.5. With each relaxed and with the full k-points, this state lies 6.2 meV per magnetic atom below the state that parallel spins led to. Some spins of a parallel start turned over by themselves, so there is no relaxed parallel state to compare with. The list leaves out further states, from +19.1 up. The atoms that count as magnetic here are 1/4 of the Ba and all of the In."], "run_times": {"this_calculation": ["VASP, r²SCAN single point, 2 runs (11 atoms, light settings): 4.7 min (15 k-points, spin-polarised) and 8.4 min (72 k-points) on 4 vCPUs (AMD EPYC).", "VASP, r²SCAN single point, 14 runs (spin-polarised, light settings): from 8.9 min (11 atoms, 72 k-points) to 1.9 h (22 atoms, 36 k-points) on 16 vCPUs, summing to 8.4 h.", "The learned potential PET-OMat, finite-difference Hessian to precondition DFT's relaxation, 4 runs: from 8 s (11 atoms) to 14 s (22 atoms) on 4 vCPUs, summing to 43 s.", "VASP, r²SCAN relaxation (11 atoms, 48 k-points, spin-polarised, 4 steps): 32 min on 16 vCPUs (AMD EPYC).", "VASP, r²SCAN relaxation, 3 runs (spin-polarised): from 24 min (11 atoms, 120 k-points, 3 steps) to 94 min (22 atoms, 60 k-points, 4 steps) on 32 vCPUs, summing to 2.4 h.", "VASP, r²SCAN single point with band energies (22 atoms, 60 k-points, bands at 55 k-points, spin-polarised): 76 min on 32 vCPUs (Intel Xeon).", "Together these used 261 vCPU-hours."]}}], "notes_on_the_results": {"notes": ["By their coarse meshes of k-points, the list's energies can be several meV off.", "Spins are opposed in all of the Ba1–In pairs at 3.68 Å and in none of the Ba1–Ba1 pairs at 4.26 Å. The spins form alternating (101) layers, 3.4 Å apart. DFT often gives a metal weak moments that the real one lacks, so this one's may not be real.", "This is the lowest state found from 14 collinear starts. The list's distances and energies, per magnetic atom, are from rougher runs with fewer k-points, on the structure relaxed from parallel spins. With the two compared states relaxed and with the full k-points, this state lies 6.2 meV per magnetic atom below the state that parallel spins led to. Some spins of a parallel start turned over by themselves, so there is no relaxed parallel state to compare with. The list leaves out further states, from +17.9 up. The atoms that count as magnetic here are 1/4 of the Ba and all of the In."]}}